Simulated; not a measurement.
{"series": "on hydroxylated monoclinic HfO₂(001), with 7.6 bridging OH per nm²: TiCl₄ loses one Cl after another, the first as it arrives from the gas", "what_changes": "the number of ligands already lost", "about": "These values are gathered from the members' own records, and the series may have further members that aren't given here. A pair of members is compared in the methods that have both. The methods disagree on it if two put it in opposite orders, each by more than any stated margin, and it's otherwise too close to tell if one is within that margin. Signs are counted likewise. A percentage is null where the mean size is within the margin. Agreement between methods doesn't show that they're right.", "quantities": [{"quantity": "the largest rise on the whole way from the reactants to the products, any desorption included, in eV", "methods_and_checks": ["Plane-wave PAW DFT on slabs in VASP 6.6.1, with no zero-point terms. A learned potential proposed the structures, r²SCAN+rVV10 converged them, and any other method is a single point on those. This sort of step missed our check against measurements. Against 4 measured apparent activation energies, of silanes with silica's OH and of water with Al–CH₃, with zero-point terms added, r²SCAN+rVV10 was off by 0.27 eV on average (31% of their mean size), and too low in 2. On the same structures the error was 0.26 eV (30%) in HSE06-D3(BJ), 0.28 eV (33%) in rev-vdW-DF2, 0.48 eV (56%) in RPBE. Of 5 differences over 0.3 eV between those cases, r²SCAN+rVV10 had the right sign in 3, and was off by 0.45 eV (55%) on average. One reference was measured in supercritical CO₂, and one is our slope through two measured rates. No barrier of a metal precursor, or on a nitride, was checked. As a rough test of energies, one molecule's ligand exchanges in r²SCAN+rVV10 released this share of a whole cycle's measured heat, which includes the film's condensation: 72% for Al₂O₃. These checks, and any counts of repeated searches, are from calculations in our DFT code, another code. On our DFT code's structures for 81 cases, VASP's barriers and energies differed from that code's by a mean 0.016 eV in r²SCAN+rVV10 (1.4% of their mean size), by 0.009 eV or less in HSE06-D3(BJ) and RPBE (under 1%), and by 0.031 eV in rev-vdW-DF2 (3%). In the 38 quickest of 64 cases that were repeated whole, r²SCAN+rVV10's values differed by a median 0.013 eV (1%). But three of those searches ended with another path or site, and had values up to fourfold, or 1.5 eV, apart. RPBE has no dispersion term, so can put a state that dispersion binds, as it does a large adsorbed molecule, far too high. The methods' agreement is therefore also counted without it."], "members": [{"member": "0", "note": "Its own record lists a doubt.", "r²SCAN+rVV10": 1.61, "HSE06-D3(BJ)": 1.59, "rev-vdW-DF2": 1.39, "RPBE": 0.74}, {"member": "1", "note": "No saddle was found. Its own record lists a doubt. Its largest rise ends at a product far above its lowest.", "r²SCAN+rVV10": 2.18, "HSE06-D3(BJ)": 2.15, "rev-vdW-DF2": 1.97, "RPBE": 1.34}], "agreement": {"margin": 0.03, "all methods but RPBE": {"on_each_member's_sign": {"agree": 2, "disagree": 0}, "on_each_pair's_order": {"agree": 1, "disagree": 0}}, "all methods": {"on_each_member's_sign": {"agree": 2, "disagree": 0}, "on_each_pair's_order": {"agree": 1, "disagree": 0}}, "HSE06-D3(BJ) against r²SCAN+rVV10": {"on_each_member's_sign": {"agree": 2, "disagree": 0}, "on_each_pair's_order": {"agree": 1, "disagree": 0}, "mean_difference": -0.025, "mean_absolute_difference_as_percent_of_the_mean_size": 1.3, "mean_absolute_difference_in_changes_between_members_as_percent_of_their_mean_size": 1.8}, "rev-vdW-DF2 against r²SCAN+rVV10": {"on_each_member's_sign": {"agree": 2, "disagree": 0}, "on_each_pair's_order": {"agree": 1, "disagree": 0}, "mean_difference": -0.215, "mean_absolute_difference_as_percent_of_the_mean_size": 11.3, "mean_absolute_difference_in_changes_between_members_as_percent_of_their_mean_size": 1.8}, "RPBE against r²SCAN+rVV10": {"on_each_member's_sign": {"agree": 2, "disagree": 0}, "on_each_pair's_order": {"agree": 1, "disagree": 0}, "mean_difference": -0.855, "mean_absolute_difference_as_percent_of_the_mean_size": 45.1, "mean_absolute_difference_in_changes_between_members_as_percent_of_their_mean_size": 5.3}}}, {"quantity": "the reaction energy, in eV", "methods_and_checks": ["Plane-wave PAW DFT on slabs in VASP 6.6.1, with no zero-point terms. A learned potential proposed the structures, r²SCAN+rVV10 converged them, and any other method is a single point on those. This sort of step missed our check against measurements. Against 4 measured apparent activation energies, of silanes with silica's OH and of water with Al–CH₃, with zero-point terms added, r²SCAN+rVV10 was off by 0.27 eV on average (31% of their mean size), and too low in 2. On the same structures the error was 0.26 eV (30%) in HSE06-D3(BJ), 0.28 eV (33%) in rev-vdW-DF2, 0.48 eV (56%) in RPBE. Of 5 differences over 0.3 eV between those cases, r²SCAN+rVV10 had the right sign in 3, and was off by 0.45 eV (55%) on average. One reference was measured in supercritical CO₂, and one is our slope through two measured rates. No barrier of a metal precursor, or on a nitride, was checked. As a rough test of energies, one molecule's ligand exchanges in r²SCAN+rVV10 released this share of a whole cycle's measured heat, which includes the film's condensation: 72% for Al₂O₃. These checks, and any counts of repeated searches, are from calculations in our DFT code, another code. On our DFT code's structures for 81 cases, VASP's barriers and energies differed from that code's by a mean 0.016 eV in r²SCAN+rVV10 (1.4% of their mean size), by 0.009 eV or less in HSE06-D3(BJ) and RPBE (under 1%), and by 0.031 eV in rev-vdW-DF2 (3%). In the 38 quickest of 64 cases that were repeated whole, r²SCAN+rVV10's values differed by a median 0.013 eV (1%). But three of those searches ended with another path or site, and had values up to fourfold, or 1.5 eV, apart. RPBE has no dispersion term, so can put a state that dispersion binds, as it does a large adsorbed molecule, far too high. The methods' agreement is therefore also counted without it."], "members": [{"member": "0", "note": "Its own record lists a doubt.", "r²SCAN+rVV10": -1.6, "HSE06-D3(BJ)": -1.85, "rev-vdW-DF2": -1.34, "RPBE": -0.12}, {"member": "1", "note": "Its own record lists a doubt. Its largest rise ends at a product far above its lowest.", "r²SCAN+rVV10": 0.92, "HSE06-D3(BJ)": 0.87, "rev-vdW-DF2": 0.79, "RPBE": 0.25}], "agreement": {"margin": 0.03, "all methods but RPBE": {"on_each_member's_sign": {"agree": 2, "disagree": 0}, "on_each_pair's_order": {"agree": 1, "disagree": 0}}, "all methods": {"on_each_member's_sign": {"agree": 2, "disagree": 0}, "on_each_pair's_order": {"agree": 1, "disagree": 0}}, "HSE06-D3(BJ) against r²SCAN+rVV10": {"on_each_member's_sign": {"agree": 2, "disagree": 0}, "on_each_pair's_order": {"agree": 1, "disagree": 0}, "mean_difference": -0.15, "mean_absolute_difference_as_percent_of_the_mean_size": 11.9, "mean_absolute_difference_in_changes_between_members_as_percent_of_their_mean_size": 7.9}, "rev-vdW-DF2 against r²SCAN+rVV10": {"on_each_member's_sign": {"agree": 2, "disagree": 0}, "on_each_pair's_order": {"agree": 1, "disagree": 0}, "mean_difference": 0.065, "mean_absolute_difference_as_percent_of_the_mean_size": 15.5, "mean_absolute_difference_in_changes_between_members_as_percent_of_their_mean_size": 15.5}, "RPBE against r²SCAN+rVV10": {"on_each_member's_sign": {"agree": 2, "disagree": 0}, "on_each_pair's_order": {"agree": 1, "disagree": 0}, "mean_difference": 0.405, "mean_absolute_difference_as_percent_of_the_mean_size": 85.3, "mean_absolute_difference_in_changes_between_members_as_percent_of_their_mean_size": 85.3}}}]}